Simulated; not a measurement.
{"formula": "Ir3Te2Se4", "space_group": "C2/m", "property": "Bader charges", "method": {"name": "r²SCAN, with Bader's analysis of the density", "program": "our DFT code", "known_error": "In our tests on over 100 crystals, our DFT code's and VASP's mean charges of an element differed by 0.01 e in the median, and by about 0.3 e at most, in perchlorates, where our DFT code's match a calculation with all the electrons."}, "notes": ["Sites are numbered by element in the order of the structure's list, and are given only where an element's atoms differ by 0.05 e or more.", "A Bader charge is not an oxidation state: in a salt it's usually smaller, and in an alloy it also counts how the atoms share the space.", "Our own script averages the atoms' charges, and gives any maximum of the density on a bond between two like atoms of a non-metal or metalloid to those atoms.", "Electrons between the atoms, as in an electride, count as an atom's unless the density has a maximum there.", "The values leave out spin–orbit coupling."], "values": {"mean_charges_e": {"Ir": 0.0, "Te": 0.31, "Se": -0.16}, "charges_of_unlike_sites_e": {"Ir1": 0.22, "Ir2": -0.11, "Se1": -0.25, "Se2": -0.07}, "mean_basin_volumes_Å3": {"Ir": 18.7, "Te": 23.8, "Se": 20.9}}, "structure": {"cell": {"a": 19.121, "b": 3.845, "c": 5.097, "beta": 90.25}, "sites": [["Ir", "2a", 0, 0, 0], ["Ir", "4i", 0.3451, 0, 0.4942], ["Te", "4i", 0.218, 0, 0.2491], ["Se", "4i", 0.1172, 0, 0.7866], ["Se", "4i", 0.4586, 0, 0.7209]], "relaxed_in": "r²SCAN", "starting_structure": "a calculated one from the Open Quantum Materials Database"}, "ground_state": {"method": "r²SCAN", "program": "our DFT code", "energy_above_hull_meV_per_atom": 28, "magnetic_order": "none"}, "run_times": {"this_property": ["Our DFT code, r²SCAN single point with Bader charges (9 atoms, 480 k-points): 15 s on 16 vCPUs (Intel Xeon)."]}}